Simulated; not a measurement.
{"formula": "SrMnSn", "space_group": "P4/nmm", "property": "dielectric response", "method": {"name": "PBEsol+U (U = 3.9 eV on Mn) perturbation theory, at 0 K", "program": "dft", "known_error": "In our tests of PBEsol on magnetic insulators, nearly all with a U, the electronic permittivity was typically 17% above the measured one (17 crystals, whose mean errors ran from 5 to 40%), and the static one typically 15% off, mostly too high, and at worst by about 43% (19, many measured at room temperature)."}, "notes": ["The values leave out spin–orbit coupling.", "The remaining notes are on the crystal's structure and ground state.", "The ground state's two gaps alone don't show whether spin–orbit coupling has inverted the bands.", "r²SCAN can choose the wrong magnetic order, or give one to a crystal that really has none."], "caution": "The crystal's structure or ground state is in some doubt; see the notes after the results.", "structure": {"origin_choice": 2, "cell": {"a": 4.675, "c": 7.704}, "sites": [["Sr", "2c", 0.25, 0.25, 0.3255], ["Mn", "2a", 0.75, 0.25, 0], ["Sn", "2c", 0.25, 0.25, 0.7891]], "relaxed_in": "r²SCAN", "starting_structure": "a measured one from the Crystallography Open Database"}, "values": {"static_permittivity": null, "electronic_permittivity": null, "ionic_permittivity": null, "refractive_index": null, "principal_refractive_indices": null, "birefringence": null, "reflectance_below_the_gap": null, "electronic_polarisability_Å3_per_formula_unit": null, "static_permittivity_tensor": null, "electronic_permittivity_tensor": null, "born_charges_e": null, "infrared_active_frequencies_cm-1": null, "permittivity_that_each_adds": null, "other_optical_frequencies_cm-1": null, "highest_polar_longitudinal_frequency_cm-1": null}, "ground_state": {"method": "r²SCAN", "program": "dft", "energy_above_hull_meV_per_atom": 0, "magnetic_order": "antiferromagnetic"}, "notes_on_the_results": {"notes": ["No permittivity is given. In r²SCAN the gap is under 0.3 eV, so the crystal was relaxed again in PBEsol+U, with a U of 3.9 eV on Mn. These results are for that crystal, and the structure that is given is the one from which it began. The new cell is the same size. In PBEsol+U the crystal has no gap, so it screens a steady field completely.", "The remaining notes are on the crystal's structure and ground state.", "Calculated moments can open a gap as narrow as this crystal's in one that is really a metal, as r²SCAN's do in TaSe₂, though a real gap may also be wider."]}, "run_times": {"this_property": ["r²SCAN+U single point, 4 runs (12 atoms, spin-polarised): from 9 s (16 k-points, light settings) to 13 s (32 k-points) on 4 vCPUs (AMD EPYC), summing to 45 s.", "r²SCAN+U single point (12 atoms, 256 k-points, spin-polarised): 16 s on 16 vCPUs (AMD EPYC).", "r²SCAN+U search for the lowest filling of the orbitals, 2 runs (12 atoms, 9 k-points, spin-polarised, light settings): 8 to 13 s each on 4 vCPUs (AMD EPYC).", "r²SCAN+U relaxation (12 atoms, 128 k-points, spin-polarised, 5 steps): 21 s on 16 vCPUs (AMD EPYC).", "PBEsol+U single point, 5 runs (12 atoms, spin-polarised): from 7 s (16 k-points, light settings) to 25 s (256 k-points) on 4 vCPUs (AMD EPYC), summing to 59 s.", "PBEsol+U search for the lowest filling of the orbitals, 2 runs (12 atoms, spin-polarised, light settings): 5 s (16 k-points) and 8 s (9 k-points) on 4 vCPUs (AMD EPYC).", "PBEsol+U relaxation (12 atoms, 128 k-points, spin-polarised, 5 steps): 15 s on 16 vCPUs (AMD EPYC).", "PBEsol+U single point with band energies, 4 runs (12 atoms, 256 k-points, spin-polarised): from 13 s (bands at 24 k-points) to 32 s (bands at 242 k-points) on 16 vCPUs (AMD EPYC), summing to 80 s.", "Together these used 44 vCPU-minutes."]}}